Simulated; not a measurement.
{"formula": "Sn2Se3", "space_group": "P-3m1", "property": "optical response and colour of a metal", "method": {"name": "r²SCAN+rVV10", "program": "dft", "known_error": "In our tests on 21 metals, its reflectance near 633 nm missed the measured one by 4 percentage points in the median, but by 19 to 28 in copper, TiN and AuAl₂, and in an earlier test by 38 in VN."}, "notes": ["The spectrum is that of independent particles, without local fields or spin–orbit coupling. The free electrons' damping isn't calculated, but taken as 0.1 eV. The transitions between bands are smeared by 0.1 eV, and their lifetimes, which would smooth peaks and dips, are left out.", "A reflectance is a flat surface's at normal incidence, and the colour is that of its mirror reflection in daylight. They and ε are means over polarisations. The film is free-standing and has that mean ε, and the sunlight is AM1.5G. The sphere is far smaller than the wavelength, and a value for a range is a mean over photon energy.", "Local fields would change ε most for light polarised perpendicular to its layers.", "The lowest plasmon is taken as the first energy at which ε₁ rises through zero with an ε₂ under 2, or under 5 if that zero is sharp. The strongest peak of energy loss can lie far higher."], "caution": "The crystal's structure or ground state is in some doubt; see the notes after the results.", "values": {"unscreened_plasma_energy_of_free_electrons_eV": 2.9, "least_unscreened_plasma_energy_over_polarisations_eV": 2.54, "polarisation_of_plasmon_and_onset": "across c", "lowest_plasmon_eV": 1.38, "interband_onset_eV": null, "width_of_clear_window_above_plasmon_eV": 0.47, "reflectance_percent": {"450 nm": 38, "550 nm": 38, "633 nm": 31, "650 nm": 30}, "permittivity_at_633_nm": {"ε1": 11, "ε2": 3.7}, "interband_ε2": {"0.5 eV": 41, "0.75 eV": 24, "1 eV": 9.1, "1.25 eV": 6.0, "1.5 eV": 3.9, "2 eV": 3.9, "3 eV": 12, "5 eV": 10}, "colour_CIELAB": {"L*": 67, "a*": -6, "b*": -2, "C*": 7}, "sunlight_absorbed_by_an_opaque_piece_percent": 58, "daylight_through_a_10_nm_film_percent": 42, "width_of_hyperbolic_range_eV": 0.0, "absorption_of_a_small_sphere_in_water_um2_per_um3": {"400 to 700 nm": 7.4, "700 to 1350 nm": 11}, "mean_interband_ε2_from_800_to_2500_nm": 14}, "structure": {"cell": {"a": 3.993, "c": 9.462}, "sites": [["Sn", "2d", "1/3", "2/3", 0.1905], ["Se", "1a", 0, 0, 0], ["Se", "2d", "1/3", "2/3", 0.653]], "relaxed_in": "r²SCAN+rVV10", "starting_structure": "a calculated one from the Alexandria database"}, "ground_state": {"method": "r²SCAN+rVV10", "program": "dft", "energy_above_hull_meV_per_atom": 24, "magnetic_order": "none"}, "notes_on_the_results": {"notes": ["The free electrons' plasma energy is 2.90 eV (3.1 across c and 2.5 along c). The plasmon is given for light polarised across c, where the crystal conducts best. With the transitions between bands, the lowest plasmon lies at 1.38 eV, where that polarisation's ε₁ rises through zero and ε₂, with the free electrons' part, is 1.3. By axis, the lowest plasmons are: 1.38 eV across c and 7.14 eV (a zero at 0.74 eV is too damped) along c.", "Up to 8 eV, the mean ε₂ of the transitions between bands has a local peak of 18 at 3.4 eV. For light polarised across c, the ε₂ of the transitions between bands is already over 1 at 0.3 eV, the lowest energy that is looked at, so no onset is given. But it falls under 1 higher up. Counting only energies below 5 eV, it stays there longest from 1.36 eV, and that stretch ends at 1.85 eV. It stays under 1 from the plasmon up to 1.85 eV, which is a clear window of 0.47 eV.", "Between 0.5 and 5 eV, a small sphere of it in water absorbs with its most prominent peak at 1.27 eV, where its cross-section for each volume is 46 μm² per μm³ and ε is −3.1 + 2.0i for the polarisation that absorbs most. The sphere's plasmon needs ε₁ near −3.5 and a small ε₂.", "From 0.74 eV to 1.37 eV, ε₁ is negative for one polarisation and positive for another, and that is the widest of several such stretches. But to count as hyperbolic it has to be larger in size than ε₂ in both, and no such range is 0.05 eV wide. Within that stretch it comes nearest at 1.16 eV, where ε is −7.3 + 3.2i across c and 6.6 + 14i along c.", "The remaining notes are on the crystal's structure and ground state.", "Another structure of this formula, one built by analogy with a form of Sn₂S₃, in space group Pnma, lies 19 meV per atom below the crystal."]}, "run_times": {"this_property": ["r²SCAN+rVV10 single point with independent-particle optics (5 atoms, 605 k-points, 37 empty bands): 13 min on 4 vCPUs (AMD EPYC)."]}}